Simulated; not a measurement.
{"formula": "FePt4", "space_group": "I4/m", "property": "electric field gradients and quadrupole couplings", "method": {"name": "r²SCAN", "program": "dft", "known_error": "These runs use the DFT code's usual PAW data, as the ground state did."}, "notes": ["The gradients are for atoms at rest. Vzz is the tensor's principal value of largest size.", "Spin–orbit coupling is left out, which can move the gradients at and beside Pt. In our tests it moved some heavy elements' by next to nothing, and Bi's in Bi₂Se₃ by over half.", "We haven't compared a gradient at Pt with measurement, so the known error doesn't cover it.", "The gradients are those of the magnetic state, whose order, uneven filling of the orbitals or slight distortion can give a site a gradient or an asymmetry that the structure's symmetry forbids. Where it makes a site's atoms differ, the largest is given.", "The remaining notes are on the crystal's structure and ground state.", "r²SCAN puts the magnetic metals Cr, Fe and Co too low in energy beside many of their compounds, so one that has been made can seem unstable, most of all where that element is among its competing phases.", "r²SCAN can give a metal moments that are too large, or that the real one lacks, and can choose the wrong order."], "caution": "Some of these results are doubtful; see the notes after them.", "structure": {"cell": {"a": 6.153, "c": 3.921}, "sites": [["Fe", "2a", 0, 0, 0], ["Pt", "8h", 0.2019, 0.3957, 0]], "relaxed_in": "r²SCAN", "starting_structure": "a calculated one from the Alexandria database"}, "values": {"sites": {"Fe": {"Vzz_1e21_V_per_m2": 0.36, "asymmetry": 0.0}, "Pt": {"Vzz_1e21_V_per_m2": -3.11, "asymmetry": 0.79, "Vzz_axis": "at right angles to c"}}}, "ground_state": {"method": "r²SCAN", "program": "dft", "energy_above_hull_meV_per_atom": 65, "magnetic_order": "ferromagnetic"}, "notes_on_the_results": {"notes": ["By Löwdin's projections in the DFT code, Pt's d orbitals hold 9.01 electrons, and dxy + dx²−y² − (dxz + dyz)/2 − dz² is 0.00, with z along the axis of Vzz. These counts move charge from anions to cations, so they compare only between sites with like neighbours, and to about 0.03 electron. A positive imbalance makes Vzz more positive, but uneven p orbitals, which aren't counted, often outweigh it.", "The gradient at Pt is what is left of large parts that cancel.", "At Fe, a coarser mesh of k-points may change the gradient by up to a quarter, or by 0.04 × 10²¹ V/m² where it is small."]}, "run_times": {"this_property": ["r²SCAN single point with electric field gradients (5 atoms, 5,324 k-points, spin-polarised): 30 s on 16 vCPUs (AMD EPYC).", "r²SCAN single point with electric field gradients on a coarser k-mesh as a check (5 atoms, 2,592 k-points, spin-polarised): 92 s on 4 vCPUs (Intel Xeon).", "r²SCAN single point (5 atoms, 1,215 k-points, spin-polarised): 55 s on 4 vCPUs (AMD EPYC).", "Together these used 18 vCPU-minutes."]}}